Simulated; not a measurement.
{"formula": "C4H12BN", "space_group": "P-1", "property": "orbital make-up of the electronic states", "method": {"name": "r²SCAN+rVV10, with Löwdin's projections of the states", "program": "our DFT code", "known_error": "In our tests on 61 crystals, our DFT code and VASP agreed within 0.05 eV on a centre and 1 point on a share nine times in ten, but another choice of orbitals often changes a share by 10 to 60% of itself, and typically moves a centre by 0.1 eV, or by 0.3 for an early metal's d and 0.7 for a metal's p."}, "notes": ["Our DFT code projects the states on free atoms' orbitals, made orthogonal by Löwdin's method, and our own script averages over energy, so counts and shares are approximate.", "A shell's centre is the mean energy of the middle 80% of its filled states, over all its element's atoms, and its marks are the means around their 10% and 90% points. Its count includes its share of the bonds, so a formally empty shell has one too.", "What a shell has below the lowest energy that is counted, as in the 2s bands of N, O and F, is left out, so its count can be short.", "Energies are from the valence-band top, and states are counted down to −12 eV. A shell may have gaps between its marks, so its centre is a mean and needn't be a level. Weight in a distant band can pull a mark far out, and the centre too.", "The shares of the highest filled and the lowest empty state are means over any states that are degenerate with them. Those within 0.3 eV can differ, since a flatter band nearby can outweigh that state.", "The rest of the states lies in shells that aren't named, such as most elements' outer s, or in no orbital, as between the atoms.", "The remaining notes are on the crystal's structure and ground state.", "In a crystal of molecules, the gap in r²SCAN+rVV10 was typically 35 to 45% narrower than by G₀W₀ in our tests."], "values": {"filled_shells": {"C 2p": {"electrons_per_atom": 3.1, "centre_eV": -3.71, "lower_mark_eV": -7.6, "upper_mark_eV": -0.9}, "H 1s": {"electrons_per_atom": 0.7, "centre_eV": -3.87, "lower_mark_eV": -8.7, "upper_mark_eV": -0.6}, "B 2p": {"electrons_per_atom": 2.3, "centre_eV": -1.59, "lower_mark_eV": -5.9, "upper_mark_eV": -0.2}, "N 2p": {"electrons_per_atom": 3.9, "centre_eV": -5.96, "lower_mark_eV": -8.5, "upper_mark_eV": -2.1}}, "shares_within_0.3_eV_of_the_valence_band_top_percent": {"C 2p": 39, "H 1s": 30, "B 2p": 28, "N 2p": 3, "the rest": 1}, "shares_within_0.3_eV_of_the_conduction_band_bottom_percent": {"H 1s": 46, "C 2p": 14, "B 2p": 2, "N 2p": 1, "the rest": 37}, "shares_of_the_highest_filled_state_percent": {"C 2p": 37, "H 1s": 30, "B 2p": 28, "N 2p": 3, "the rest": 1}, "shares_of_the_lowest_empty_state_percent": {"H 1s": 45, "C 2p": 15, "B 2p": 2, "N 2p": 1, "the rest": 38}}, "structure": {"cell": {"a": 5.178, "b": 5.47, "c": 9.651, "alpha": 80.46, "beta": 85.75, "gamma": 73.31}, "sites": [["C", "2i", 0.0764, 0.2612, 0.3709], ["C", "2i", 0.201, 0.0501, 0.2818], ["C", "2i", 0.2285, 0.6319, 0.6444], ["C", "2i", 0.2987, 0.5249, 0.7981], ["H", "2i", 0.1125, 0.8889, 0.3106], ["H", "2i", 0.1287, 0.183, 0.4803], ["H", "2i", 0.1714, 0.4183, 0.3404], ["H", "2i", 0.1886, 0.6567, 0.0251], ["H", "2i", 0.2273, 0.0025, 0.0722], ["H", "2i", 0.2388, 0.2889, 0.0963], ["H", "2i", 0.2243, 0.3538, 0.8288], ["H", "2i", 0.2645, 0.9242, 0.8716], ["H", "2i", 0.3072, 0.4854, 0.5755], ["H", "2i", 0.3227, 0.7879, 0.6069], ["H", "2i", 0.4189, 0.9763, 0.2941], ["H", "2i", 0.5179, 0.4542, 0.8081], ["B", "2i", 0.172, 0.7383, 0.8993], ["N", "2i", 0.1452, 0.1476, 0.1306]], "relaxed_in": "r²SCAN+rVV10", "starting_structure": "a measured one from the Crystallography Open Database"}, "ground_state": {"method": "r²SCAN+rVV10", "program": "our DFT code", "energy_above_hull_meV_per_atom": 164, "magnetic_order": "none"}, "notes_on_the_results": {"notes": ["The remaining notes are on the crystal's structure and ground state.", "Its volume ends 8% smaller than in the measured structure from which it began. The calculation leaves out thermal and zero-point expansion."]}, "run_times": {"this_property": ["Our DFT code, r²SCAN+rVV10 single point with density of states (36 atoms, 75 k-points, 726-point k-mesh for the density of states): 41 s on 16 vCPUs (AMD EPYC)."]}}